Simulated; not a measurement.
{"step": "Al(C2H5)Br* → Al(C2H5)* + Br*", "face": "Al₃Ta(110)", "about": "Part of a network of reactions for the thermal atomic layer deposition of Al3Ta on itself. The slab was cut from the crystal at rev-vdW-DF2's lattice (a = 3.846, c = 8.550 Å), and is 8.1 Å thick, with its lowest 57% of atoms held and Al outermost. In rev-vdW-DF2 it had the lowest surface energy of 23 endings of 9 low-index faces that aren't polar, each in its smallest cell, at chemical potentials midway between those of the film's equilibria with its two neighbouring solids. In rev-vdW-DF2's tests of this slab with Cl, CO and an adatom, a finer k-mesh than the energies' moved an energy of adsorption by up to 0.01 eV (0.7%), a wider cell (where the site was the same) by 0.01 eV (0.6%), and more held layers by 0.04 eV (2.3%), where the percentages are of those energies' mean size.", "method": "Plane-wave PAW DFT in our DFT code. rev-vdW-DF2 made the structures and vibrations, from starts that learned potentials proposed, and r²SCAN+rVV10, optB88-vdW and RPBE are single points on those structures. optB88-vdW is close kin to rev-vdW-DF2, so their agreement shows little, and RPBE has no dispersion, so it binds large fragments too weakly. A star marks what is adsorbed. Each fragment is alone in its cell on a clean face, where a film that grows is crowded and rough. Energies are electronic, with no zero-point energy unless they say so. The slab is Al66Ta18, with its lowest 48 atoms held, in a cell of 1.40 nm² by 27.5 Å, with a dipole correction. Its k-mesh is 2×2 shifted for structures and 3×3 for energies, which are extrapolated from a Gaussian smearing of 0.2 eV. Each energy had a search for lower electronic states. rev-vdW-DF2's also tested for a magnet, and the other methods have spin only where it found one. Wavenumbers are with the slab held still, so by the reduced mass the stretch of a bond to one of its atoms is too low, by up to about half where that atom is much the lighter. Reactants and products are each at their lowest found, and apart, from runs that aren't among those timed here. Atoms count as bonded within 1.22 times the sum of their covalent radii plus 0.1 Å, and hollows of different stacking aren't told apart.", "search": "The learned potential PET-MAD began 18 scans and 40 guesses with the bonds half made, and refined the lowest, which it also tried at 24 other places. Another learned potential climbed from 32 copies of the lowest tops. DFT tried 3 of the lowest paths, and a lower one may exist. Moves between sites and conformers are taken to be faster than the step. One calculator jumped between all these structures, which is the likely cause of any warning on its trajectory's energy.", "known_errors": ["Against 15 barriers of small molecules on Ru, Rh, Ir and NiAl, derived from measurements (three are those of functionals that match molecular beams, one of them RPBE), the mean absolute error was 0.41 eV (46% of the mean size) in rev-vdW-DF2, 0.50 (55%) in r²SCAN+rVV10, 0.35 (39%) in optB88-vdW and 0.16 (18%) in RPBE. On average rev-vdW-DF2 put the 7 from the gas 0.56 eV (77%) too low, the 5 splittings on the surface 0.29 eV (31%) too low and the 3 recombinations 0.28 eV (22%) too high. In rev-vdW-DF2, 29 differences between them of over 0.2 eV (0.87 on average) were 58% off, and 86% had the right sign. So rev-vdW-DF2 missed our pass mark (0.2 eV and 25%, with differences under 50% off and 85% right in sign). RPBE met it. Trends between faces are barely tested. No measured case had a halogen, a precursor or a large ligand, or was on Mo or a silicide.", "In all 26 whole reactions that were checked against tabulated enthalpies (of metal halides, carbonyls and RuO₄), all four methods put the way from the gaseous precursor to the film too far uphill, by a mean 1.6 to 1.9 eV a molecule (47% to 57% of the mean size). Their spread doesn't show this error, and how it's shared among the steps is unknown.", "A random 162 steps were searched again on PET-MAD alone, about three times as hard and from another seed. In rev-vdW-DF2 its top was over 0.1 eV lower (about 14% of a typical barrier) in 24, and that much higher in 11. Only 10 of the lower ones were converged saddles that lead to the products, and those were at most 0.5 eV lower.", "As a test of the program alone, VASP made r²SCAN+rVV10 single points on the same structures for 1099 steps of smaller fragments without spin. Its barriers differed from our DFT code's by a mean 0.004 eV (0.6% of their mean size), and by at most 0.03."], "outcome": "The top is a saddle that was converged on DFT's forces, with a negative curvature along its mode. DFT relaxations from its two sides gave the structures before and after it. Those could stop at 0.05 eV/Å, so either may be a shelf and no true minimum.", "top_above_the_reactants_eV": {"rev-vdW-DF2": 0.41, "r²SCAN+rVV10": 0.43, "optB88-vdW": 0.42, "RPBE": 0.29, "range": "0.14 eV, 36% of their mean size (0.02 eV without RPBE)"}, "reaction_energy_eV": {"rev-vdW-DF2": 0.4, "r²SCAN+rVV10": 0.46, "optB88-vdW": 0.4, "RPBE": 0.3, "range": "0.16 eV, 41% of their mean size (0.06 eV without RPBE)", "signs": "agree"}, "rates": {"about": "By transition-state theory, at kT/h over the highest in free energy of the top and the two sides, with no tunnelling, diffusion or count of equivalent paths. Where two fragments meet, a constant is per site, and is to be multiplied by both coverages. The adsorbate's atoms vibrate harmonically on a rigid slab, with imaginary modes and those under 50 cm⁻¹ raised to that, which understates the entropy of what is loosely bound.", "°C": [200, 300, 400], "forward": {"rev-vdW-DF2_zero_point_change_to_the_top_eV": -0.01, "rev-vdW-DF2_prefactor_over_the_top_at_300_°C_per_s": "5.7e+12", "log10_rate_constant_per_s": {"rev-vdW-DF2": [8.5, 9.2, 9.8], "r²SCAN+rVV10": [8.2, 9.0, 9.6], "optB88-vdW": [8.4, 9.1, 9.7], "RPBE": [9.7, 10.2, 10.6], "range": [1.5, 1.2, 1.0], "range_without_RPBE": [0.3, 0.2, 0.2]}}, "backward": {"rev-vdW-DF2_zero_point_change_to_the_top_eV": 0.0, "rev-vdW-DF2_prefactor_over_the_top_at_300_°C_per_s": "2.7e+12", "log10_rate_constant_per_s": {"rev-vdW-DF2": [12.3, 12.4, 12.4], "r²SCAN+rVV10": [12.7, 12.7, 12.6], "optB88-vdW": [12.3, 12.3, 12.3], "RPBE": [12.5, 12.5, 12.5], "range": [0.4, 0.4, 0.3], "range_without_RPBE": [0.4, 0.4, 0.3]}}}, "in_rev-vdW-DF2": {"apart": {"Al(C2H5)Br*": "Al to 4 Al and 1 Ta; Br to 1 Al", "Al(C2H5)*": "Al to 3 Al and 1 Ta", "Br*": "Br to 2 Al"}, "along_the_path": {"before": {"eV_against_the_top_on_the_structures_mesh": -0.41, "parting_Al1–Br2_Å": 2.53, "bonded": "Al to 4 Al and 1 Ta; Br to 1 Al"}, "top": {"eV_against_the_top_on_the_structures_mesh": 0.0, "parting_Al1–Br2_Å": 4.83, "bonded": "Al to 3 Al and 1 Ta; Br to 2 Al"}, "after": {"eV_against_the_top_on_the_structures_mesh": -0.04, "parting_Al1–Br2_Å": 5.85, "bonded": "Al to 5 Al; Br to 2 Al"}}, "at_the_top": {"bonds_to_the_slab_Å": {"Al1–Al(s)": [2.59, 2.61, 2.69], "Al1–Ta(s)": [2.93], "Br2–Al(s)": [2.56, 2.64]}, "own_bonds_Å": {"Al1–C3": 1.99, "C3–H4": 1.1, "C3–H5": 1.1, "C3–C6": 1.53, "C6–H7": 1.1, "C6–H8": 1.1, "C6–H9": 1.1}, "bader_charge_e": "not given, as its basins were doubtful", "work_function_eV": {"clean": 4.01, "with_it": 4.13}, "d_band_centre_of_the_bonded_atoms_when_clean_eV": 0.47, "largest_move_of_a_slab_atom_Å": 0.21, "wavenumbers_cm-1": "21 32 46 47 50 78 136 152 210 226 267 578 596 896 927 975 1146 1207 1362 1394 1441 1451 2918 2930 2968 2977 2989", "structure_Å": "Al1 0.00 0.00 1.21; Br2 4.32 -1.86 2.29; C3 -0.22 0.08 3.18; H4 -0.01 -0.92 3.57; H5 -1.28 0.29 3.40; C6 0.70 1.13 3.82; H7 1.76 0.94 3.59; H8 0.47 2.15 3.46; H9 0.60 1.14 4.92; Ta(s) 1.65 0.02 -1.22; Al(s) -1.09 0.02 -1.25; Al(s) 0.33 2.29 -0.02; Al(s) 0.32 -2.26 -0.02; Al(s) 3.05 -2.16 0.09; Al(s) 5.77 -2.12 0.09"}}, "doubts": ["Some of these results are doubtful; see the notes after them."], "notes_on_the_results": {"doubts": ["On a rigid slab the saddle has no imaginary mode, so its lowest one is left out of the rates."]}, "run_times": ["a search for a fragment's poses with the learned potential PET-MAD (93 atoms): 792 s on 16 vCPUs (Intel Xeon).", "a search for a step's saddles with the learned potential PET-MAD (93 atoms): 966 s on 16 vCPUs (AMD EPYC).", "rev-vdW-DF2 search for a saddle and its ends in our DFT code, with the learned potential PET-MAD choosing the steps, 2 runs (93 atoms): 122 to 3,837 s each on 16 vCPUs (AMD EPYC).", "rev-vdW-DF2 relaxation of a slab in our DFT code (84 atoms): 35 s on 16 vCPUs (AMD EPYC).", "rev-vdW-DF2 single point on a slab in our DFT code, with a search for lower electronic states, 3 runs (84 to 93 atoms): 17 to 310 s each on 16 vCPUs (AMD EPYC).", "r²SCAN+rVV10 single point on a slab in our DFT code, with a search for lower electronic states, 2 runs (84 to 93 atoms): 101 to 144 s each on 16 vCPUs (AMD EPYC).", "optB88-vdW single point on a slab in our DFT code, with a search for lower electronic states, 2 runs (84 to 93 atoms): 38 to 232 s each on 16 vCPUs (AMD EPYC, Intel Xeon).", "RPBE single point on a slab in our DFT code, with a search for lower electronic states, 2 runs (84 to 93 atoms): 43 to 65 s each on 16 vCPUs (AMD EPYC, Intel Xeon).", "searches for saddles and their ends with a learned potential, and not DFT (93 atoms): 21 s on one shared H100.", "rev-vdW-DF2 force constants of an adsorbate by finite differences in our DFT code, 2 runs (93 atoms): 750 to 1,152 s each on 16 vCPUs (Intel Xeon)."]}